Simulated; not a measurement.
{"formula": "In2VF6", "space_group": "P2_1/c", "property": "magnetic ground state among collinear orders", "method": {"name": "r²SCAN+U (U = 1 eV on V)", "program": "dft", "known_error": "On oxides and halides with a U in our tests, it told rightly whether a magnet has a net moment or is an antiferromagnet in 158 of 184, missed measured ordered moments by 0.3 μB on average, and gave an order to 10 of 11 that really have none. Its competing phases and elements may have used any of our builds. Put on one zero, their energies agreed within 0.13 meV per atom in nine of ten, but about one magnetic run in fifty ended in another state."}, "notes": ["The moments are spins alone, and a site's is that within a sphere whose radius is about 0.4 of its atom's shortest bond.", "In our tests on five chlorides and bromides, the gap in r²SCAN with a U was up to 1.5 eV too narrow. We have tested no fluoride, whose gap may be several eV too narrow."], "caution": "Some of these results are doubtful; see the notes after them.", "structure": {"cell": {"a": 5.887, "b": 7.628, "c": 8.678, "beta": 127.94}, "sites": [["In", "4e", 0.2167, 0.0357, 0.7164], ["V", "2a", 0, 0, 0], ["F", "4e", 0.0546, 0.6392, 0.7038], ["F", "4e", 0.2526, 0.175, 0.1871], ["F", "4e", 0.3312, 0.5965, 0.5166]], "relaxed_in": "r²SCAN+U (U = 1 eV on V)", "starting_structure": "a calculated one from the Alexandria database"}, "values": {"magnetic_order": "antiferromagnetic", "kind_of_order_is_decided_in_this_method": true, "net_moment_μB_per_formula_unit": 0.0, "site_moments_μB": {"In": [0.09, -0.09], "V": [1.52, -1.52]}, "list_of_orders": [{"order": "the ground state's order (spins opposed in half of the V–V pairs at 5.76 Å, all at 5.80 Å and all at 6.97 Å)", "energy_meV_per_magnetic_atom": -31}, {"order": "spins opposed in none of the V–V pairs at 5.76 Å, all at 5.80 Å and all at 6.97 Å", "energy_meV_per_magnetic_atom": -23}, {"order": "spins opposed in all of the V–V pairs at 5.76 Å, none at 5.80 Å and none at 6.97 Å", "energy_meV_per_magnetic_atom": -6.7}, {"order": "spins opposed in half of the V–V pairs at 5.76 Å, none at 5.80 Å and none at 6.97 Å", "energy_meV_per_magnetic_atom": -2.7}, {"order": "parallel spins", "energy_meV_per_magnetic_atom": 0}]}, "ground_state": {"method": "r²SCAN+U", "program": "dft", "energy_above_hull_meV_per_atom": 95}, "notes_on_the_results": {"notes": ["By their coarse meshes of k-points, the list's energies can be several meV off.", "Spins are opposed in half of the V–V pairs at 5.78 Å and in all at 5.89 Å. The spins form (110) layers 2.0 Å apart, two up and two down.", "This is the lowest state found from nine collinear starts. The list's distances and energies, per V, are from rougher runs with fewer k-points, on the structure relaxed from parallel spins. With the two compared states relaxed and with the full k-points, this state lies 43 meV per V below parallel spins. The list leaves out further states, from +25 up. In the list, the states at −6.7, −2.7 and 0 are metals.", "By our own fit to the orders' energies, the couplings compete. So a non-collinear order, which this search leaves out, may be lower.", "The electrons with a U may settle in several states, and this is the lowest that a search found in this cell."]}}